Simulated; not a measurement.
{"formula": "Pb3V2O8", "space_group": "C2", "property": "phonon spectrum", "method": {"name": "harmonic phonons by finite displacements in r²SCAN", "program": "The DFT code for the forces and phonopy 4.13 for the dynamical matrices, with our own scripts for the force constants, their interpolation and the sums", "known_error": "In our tests of r²SCAN on insulators without moments, the highest optical frequency at Γ, without any longitudinal shift, was typically 1.3% from the measured one (91 crystals) and the entropy at 298 K 1.2% (62), with nine in ten within about 6 and 4%, but one soft polar mode was 30% too low. Those tests had phonopy's usual interpolation, and not this one, which hasn't been tested against measurement. It's least sure for the softest sound waves, which it can make too stiff or too soft, and so for the displacements, above all in layers, chains or molecules."}, "notes": ["The force constants are from frozen waves at 6 distinct wavevectors, on a superlattice that is at least 11 Å across.", "The LO–TO splitting is from Born charges and ε∞ found by perturbation theory with r²SCAN.", "The optical frequencies at Γ are without the shift of the longitudinal modes.", "The sums over the modes are given whether or not the crystal survives to each temperature, and leave out anharmonicity and thermal expansion.", "An instability between the calculated wavevectors could be missed, as could a weak one to a uniform strain.", "The Debye temperature is that of a Debye spectrum with the same mean frequency, and can lie far from the usual one, which rests on the sound waves.", "Wavevectors q are in the reciprocal axes of the conventional cell.", "The vibrations are calculated without spin–orbit coupling, which can shift them with such heavy atoms.", "The remaining notes are on the crystal's structure and ground state.", "In our tests on thirteen oxides of pentavalent V, the gap in r²SCAN was from 13% narrower than the measured one to 30% wider, and more often wider.", "With spin–orbit coupling a gap in r²SCAN is usually too narrow, so it needn't be nearer the real one than the gap without."], "values": {"has_imaginary_modes": false, "highest_frequency_cm-1": 901, "optical_frequencies_at_gamma_cm-1": [41, 45, 63, 63, 76, 80, 98, 99, 119, 130, 131, 136, 154, 167, 176, 188, 210, 212, 305, 310, 322, 328, 342, 348, 361, 363, 391, 426, 745, 745, 756, 759, 783, 797, 846, 850], "highest_longitudinal_frequency_at_gamma_cm-1": 901, "frequencies_at_zone_boundary_cm-1": {"q = (0, 0, 1/2)": [26, 37, 38, 45, 48, 51, 74, 78, 90, 106, 110, 122, 137, 140, 155, 162, 169, 181, 195, 206, 210, 300, 316, 325, 331, 344, 357, 363, 369, 395, 429, 740, 743, 760, 767, 809, 832, 842, 898], "q = (1/2, 1/2, 0)": [26, 40, 42, 47, 52, 62, 65, 68, 83, 100, 105, 118, 119, 133, 136, 156, 170, 191, 199, 224, 236, 296, 319, 324, 329, 347, 348, 359, 380, 400, 419, 743, 759, 766, 776, 784, 833, 845, 872], "q = (1, 0, 0)": [27, 36, 46, 46, 51, 55, 63, 79, 90, 106, 114, 125, 128, 146, 148, 157, 162, 173, 206, 226, 249, 299, 302, 324, 333, 344, 348, 353, 372, 390, 425, 753, 761, 771, 782, 810, 827, 851, 860], "q = (1/2, 1/2, 1/2)": [31, 36, 39, 44, 50, 62, 67, 80, 89, 106, 113, 118, 129, 145, 152, 161, 169, 184, 201, 220, 234, 305, 310, 322, 325, 343, 351, 366, 372, 401, 409, 743, 754, 762, 800, 814, 838, 842, 850], "q = (1, 0, 1/2)": [37, 38, 46, 56, 57, 60, 69, 70, 88, 110, 121, 127, 135, 150, 152, 165, 167, 195, 197, 226, 243, 290, 298, 325, 326, 327, 352, 370, 375, 400, 417, 752, 755, 779, 784, 801, 838, 838, 869]}, "dispersion_cm-1": {"(ζ, 0, 0)": {"ζ = 0": [0, 0, 0, 45, 46, 63, 63, 80, 81, 98, 99, 122, 131, 136, 154, 159, 176, 180, 203, 210, 237, 305, 311, 323, 328, 342, 348, 361, 363, 395, 425, 745, 753, 759, 769, 797, 833, 846, 892], "ζ = 1/2*": [23, 25, 44, 47, 51, 59, 66, 75, 84, 105, 110, 113, 136, 142, 151, 162, 174, 179, 201, 217, 235, 295, 315, 320, 334, 341, 347, 358, 370, 394, 424, 752, 756, 766, 781, 788, 830, 848, 882], "ζ = 1": [27, 36, 46, 46, 51, 55, 63, 79, 90, 106, 114, 125, 128, 146, 148, 157, 162, 173, 206, 226, 249, 299, 302, 324, 333, 344, 348, 353, 372, 390, 425, 753, 761, 771, 782, 810, 827, 851, 860]}, "(0, ζ, 0)": {"ζ = 0": [0, 0, 0, 41, 51, 63, 63, 76, 81, 99, 115, 119, 130, 136, 152, 167, 176, 188, 203, 212, 213, 310, 313, 322, 331, 342, 351, 361, 363, 391, 426, 745, 752, 756, 783, 796, 840, 850, 851], "ζ = 1/2*": [29, 31, 45, 48, 57, 59, 65, 69, 90, 107, 115, 116, 119, 145, 146, 167, 168, 185, 190, 208, 226, 298, 317, 327, 343, 345, 353, 356, 361, 400, 423, 741, 755, 766, 786, 811, 828, 847, 850], "ζ = 1": [27, 36, 46, 46, 51, 55, 63, 79, 90, 106, 114, 125, 128, 146, 148, 157, 162, 173, 206, 226, 249, 299, 302, 324, 333, 344, 348, 353, 372, 390, 425, 753, 761, 771, 782, 810, 827, 851, 860]}, "(0, 0, ζ)": {"ζ = 0": [0, 0, 0, 41, 45, 63, 64, 79, 80, 98, 116, 128, 131, 136, 154, 167, 176, 188, 195, 210, 220, 305, 311, 326, 328, 342, 348, 361, 365, 393, 425, 745, 745, 759, 760, 797, 835, 846, 898], "ζ = 1/4*": [19, 21, 34, 44, 45, 56, 69, 76, 86, 101, 113, 124, 133, 141, 152, 166, 171, 187, 192, 208, 215, 302, 315, 326, 329, 345, 351, 359, 369, 394, 428, 742, 745, 760, 763, 801, 835, 844, 898], "ζ = 1/2": [26, 37, 38, 45, 48, 51, 74, 78, 90, 106, 110, 122, 137, 140, 155, 162, 169, 181, 195, 206, 210, 300, 316, 325, 331, 344, 357, 363, 369, 395, 429, 740, 743, 760, 767, 809, 832, 842, 898]}}, "density_of_states": {"bin_width_cm-1": 50, "percent_of_modes": [11, 12, 14, 11, 6, 1, 13, 8, 4, 0, 0, 0, 0, 0, 2, 9, 7, 3, 0]}, "mean_frequency_cm-1": 316, "mean_frequency_by_element_cm-1": {"Pb": 68, "V": 408, "O": 386}, "debye_temperature_of_the_mean_frequency_K": 606, "widest_gap_cm-1": 311, "branch_groups": [{"branches": 9, "range_cm-1": [0, 90], "kinetic_energy_percent": {"Pb": 86}}, {"branches": 12, "range_cm-1": [98, 249], "kinetic_energy_percent": {"O": 70, "V": 19, "Pb": 10}}, {"branches": 8, "range_cm-1": [290, 380], "kinetic_energy_percent": {"O": 89, "V": 10}}, {"branches": 2, "range_cm-1": [390, 429], "kinetic_energy_percent": {"O": 87, "V": 13}}, {"branches": 8, "range_cm-1": [740, 901], "kinetic_energy_percent": {"O": 73, "V": 27}}], "zero_point_energy_meV_per_atom": 58.7, "vibrational_free_energy_meV_per_atom": {"50 K": 58, "100 K": 54, "200 K": 37, "298 K": 12, "600 K": -102, "1000 K": -309}, "vibrational_entropy_J_per_K_mol_atoms": {"50 K": 4.8, "100 K": 11.0, "200 K": 20.9, "298 K": 28.2, "600 K": 43.4, "1000 K": 55.5}, "isochoric_heat_capacity_J_per_K_mol_atoms": {"50 K": 6.6, "100 K": 11.6, "200 K": 16.9, "298 K": 19.7, "600 K": 23.1, "1000 K": 24.2}, "isochoric_specific_heat_at_298_K_J_per_g_K": 0.301, "mean_on_site_force_constant_N_per_m": {"Pb": 85, "V": 761, "O": 202}, "rms_displacement_along_one_axis_at_298_K_Å": {"Pb": 0.127, "V": 0.096, "O": 0.129}, "rms_displacement_along_one_axis_at_0_K_Å": {"Pb": 0.04, "V": 0.041, "O": 0.067}, "rms_displacement_by_axis_at_298_K_Å": {"Pb": {"a": 0.123, "b": 0.131, "c": 0.133}, "V": {"a": 0.088, "b": 0.102, "c": 0.093}, "O": {"a": 0.129, "b": 0.13, "c": 0.127}}}, "measured": ["Measured on Pb3(VO4)2 (P21/c): standard entropy 354 J/(mol K) (298 K).", "Measured on Pb3(VO4)2 (P21/c): standard entropy 27.2 J/(K·mol of atoms) (298 K)."], "structure": {"cell": {"a": 9.405, "b": 6.298, "c": 7.483, "beta": 116.19}, "sites": [["Pb", "2a", 0, 0, 0], ["Pb", "4c", 0.2244, 0.946, 0.6187], ["V", "4c", 0.0937, 0.5054, 0.7982], ["O", "4c", 0.026, 0.2868, 0.2933], ["O", "4c", 0.0381, 0.7097, 0.2335], ["O", "4c", 0.2045, 0.5603, 0.6733], ["O", "4c", 0.2249, 0.4579, 0.0392]], "relaxed_in": "r²SCAN", "starting_structure": "a calculated one from the Materials Project"}, "ground_state": {"method": "r²SCAN", "program": "dft", "energy_above_hull_meV_per_atom": 0, "magnetic_order": "none"}, "notes_on_the_results": {"notes": ["For the interpolation, each force constant, apart from the dipoles' part, which is summed by Ewald's method, is shared among its pair's periodic images, with weights that fall as the seventh power of their distance, and the shares are then adjusted to meet Born and Huang's conditions of rotational invariance and zero stress. That leaves the modes at the superlattice's own wavevectors as they were calculated.", "The zone's boundary is listed only where a wave doubles the cell. The softest mode there has 92% of its kinetic energy on Pb. Pb moves furthest.", "The dispersion's lines are in the reciprocal axes of the conventional cell, and run from Γ up to the wave that doubles the primitive cell. A point with * is interpolated, which is least sure for the lowest branches, and can make a real mode imaginary, or an imaginary one real. At ζ = 0 the longitudinal modes have their shift for that direction."]}, "run_times": {"this_property": ["r²SCAN single point, 41 runs (13 atoms, 96 k-points): 19 to 31 s each on 4 vCPUs (AMD EPYC), summing to 17 min.", "r²SCAN single point, 138 runs (26 atoms, 48 k-points): 14 to 37 s each on 16 vCPUs, summing to 40 min.", "r²SCAN DFPT permittivity and Born charges with their ground state (13 atoms, 48 k-points, further k-points of its own for the field's response): 16 s on 16 vCPUs (AMD EPYC).", "phonopy, phonon spectrum and thermal properties from given force constants (13 atoms): 3 s on 4 vCPUs (AMD EPYC).", "phonopy, phonon spectrum and thermal properties from given force constants (13 atoms): 25 s on 1 vCPU (Intel Xeon).", "phonopy, phonon density of states from given force constants (13 atoms): 9 s on 1 vCPU (Intel Xeon).", "phonopy, phonon dispersion from given force constants (13 atoms): 1 s on 1 vCPU (Intel Xeon).", "Together these used 12 vCPU-hours."]}}